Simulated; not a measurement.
{"fragment": "PO", "formula": "PO", "face": "θ-CuAl₂(001)", "about": "Part of a survey of atoms and small clusters of C, B, Si and P, some with N or O, which a precursor or co-reactant might leave in the thermal atomic layer deposition of CuAl2 on itself. The slab was cut from the crystal at rev-vdW-DF2's lattice (a = 6.044, c = 4.870 Å), and is 7.1 Å thick, with its lowest 55% of atoms held and Al outermost. In rev-vdW-DF2 it had the lowest surface energy of 29 endings of 9 low-index faces that aren't polar, each in its smallest cell, at chemical potentials midway between those of the film's equilibria with its two neighbouring solids. In rev-vdW-DF2's tests of this slab with Cl, CO and an adatom, a finer k-mesh than the energies' moved an energy of adsorption by up to 0.07 eV (5.8%), a wider cell (where the site was the same) by 0.02 eV (1.8%), and more held layers by 0.10 eV (8.0%), where the percentages are of those energies' mean size. The film is taken to be this form of the crystal, though it may grow in another, or be amorphous.", "method": "Plane-wave PAW DFT. rev-vdW-DF2 made the structures and vibrations, from starts that learned potentials proposed, and r²SCAN+rVV10, optB88-vdW and RPBE are single points on those structures. optB88-vdW is close kin to rev-vdW-DF2, so their agreement shows little, and RPBE has no dispersion, so it binds large fragments too weakly. A star marks what is adsorbed. Each fragment is alone in its cell on a clean face, where a film that grows is crowded and rough. Energies are electronic, with no zero-point energy unless they say so. The slab is Al64Cu24, with its lowest 48 atoms held, in a cell of 1.46 nm² by 22.5 Å, with a dipole correction. Its k-mesh is 3×3 for structures and 3×3 for energies, which are extrapolated from a Gaussian smearing of 0.2 eV. Each energy had a search for lower electronic states. rev-vdW-DF2's also tested for a magnet, and the other methods have spin only where it found one. Free molecules and solids were relaxed in rev-vdW-DF2 too, in cells and meshes of their own, and each method has one cutoff for them and the slab. Atoms count as bonded within 1.22 times the sum of their covalent radii plus 0.1 Å, and hollows of different stacking aren't told apart. Wavenumbers are with the slab held still, so by the reduced mass the stretch of a bond to one of its atoms is too low, by up to about half where that atom is much the lighter.", "search": "The learned potential PET-MAD relaxed 40 starts, which were made by docking it at random sites. It then tried 16 changes to the lowest. Another learned potential relaxed 48 more starts. DFT relaxed 5 of the proposed structures.", "known_errors": ["Against 9 binding energies of H, O and small molecules on Ru, Rh and Ir, derived from measurements, the mean absolute error was 0.33 eV (29% of the mean size) in rev-vdW-DF2, 0.49 (43%) in r²SCAN+rVV10, 0.33 (29%) in optB88-vdW and 0.29 (25%) in RPBE. In rev-vdW-DF2, all of them were too strong. RPBE's error is mostly that of NH₃ and two alkanes, which it binds too weakly or not at all. In rev-vdW-DF2, 7 differences between them of over 0.2 eV (0.61 on average) were 25% off, and 100% had the right sign. So rev-vdW-DF2 missed our pass mark (0.2 eV and 25%, with differences under 50% off and 85% right in sign). Trends between faces are barely tested. No measured case had a halogen, a precursor or a large ligand, or was on Mo or a compound.", "No measured case had B, Si, P, a bare cluster or a C–C scission, and the error in an energy of formation grows with each atom.", "A random 75 early fragments were searched again, about three times as hard and from another seed. In rev-vdW-DF2 that found a state over 0.1 eV lower (3% of a mean formation energy) in 6 of them, by at most 0.8 eV. The larger ones among them had had about 50 to 65 starts on PET-MAD, where later ones have 112."], "first_starts_that_became_something_else_on_PET-MAD": {"O* + P*": 3}, "formation_energy_eV": {"reaction": "H2O(g) + PH3(g) → PO* + 2.5 H2(g)", "rev-vdW-DF2": -1.85, "r²SCAN+rVV10": -1.85, "optB88-vdW": -2.02, "RPBE": -1.32, "range": "0.70 eV, 40% of their mean size (0.17 eV without RPBE)", "signs": "agree"}, "in_rev-vdW-DF2": {"bonded": "O to 1 Al; P to 3 Al", "bonds_to_the_slab_Å": {"O1–Al(s)": [1.77], "P2–Al(s)": [2.4, 2.4, 2.96]}, "own_bonds_Å": {"O1–P2": 1.66}, "bader_charge_e": -1.87, "bader_charges_e": {"O1": -1.53, "P2": -0.34}, "work_function_eV": {"clean": 4.06, "with_it": 4.44}, "largest_move_of_a_slab_atom_Å": 0.33, "poses_and_their_eV_above_it_on_the_structures_mesh": [["O to 1 Al; P to 3 Al", 0.0], ["O to 2 Al; P to 3 Al", 0.23], ["O to 1 Al; P to 3 Al", 0.28], ["O to 2 Al; P to 3 Al and 1 Cu", 0.47], ["O to 1 Al; P to 3 Al and 1 Cu", 0.52]], "structure_Å": "O1 0.00 0.00 1.89; P2 -1.17 1.17 1.92; Al(s) 0.58 -0.59 0.32; Al(s) -2.56 0.40 0.12; Al(s) -0.41 2.55 0.11"}, "run_times": ["a search for a fragment's poses with the learned potential PET-MAD (90 atoms): 149 s on 16 vCPUs (Intel Xeon).", "relaxations with a learned potential, and not DFT (90 atoms): 6 s on one shared H100.", "rev-vdW-DF2 relaxation of a slab, 6 runs (88 to 90 atoms): 45 to 345 s each on 16 vCPUs (AMD EPYC, Intel Xeon).", "rev-vdW-DF2 single point on a slab, with a search for lower electronic states, 3 runs (88 to 90 atoms): 23 to 230 s each on 16 vCPUs (AMD EPYC).", "r²SCAN+rVV10 single point on a slab, with a search for lower electronic states, 2 runs (88 to 90 atoms): 96 to 218 s each on 16 vCPUs (AMD EPYC, Intel Xeon).", "optB88-vdW single point on a slab, with a search for lower electronic states, 2 runs (88 to 90 atoms): 29 to 41 s each on 16 vCPUs (AMD EPYC).", "RPBE single point on a slab, with a search for lower electronic states, 2 runs (88 to 90 atoms): 28 to 45 s each on 16 vCPUs (AMD EPYC, Intel Xeon).", "rev-vdW-DF2 force constants of an adsorbate by finite differences in the DFT code (90 atoms): 249 s on 16 vCPUs (AMD EPYC)."]}